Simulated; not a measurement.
{"material": "amorphous Zr₀.₇Ta₀.₃O₂.₁₅ on 4H-SiC", "family": "amorphous insulators on GaN and silicon carbide", "design": {"channel": "4H-SiC", "host": "Zr", "guest": "Ta", "share": 0.3, "nitrogen": 0}, "what": "one cell of amorphous Zr₀.₇Ta₀.₃O₂.₁₅", "formula": "Ta10Zr23O71", "method": "Quenched from the melt with the learned potential PET-MAD, which also gave the vibrations, and relaxed with its cell in r²SCAN (our DFT code). The gap with vibrations is from one snapshot, so its difference from the gap at rest is noisy. A gap is at Γ. It passes over one filled level for every 20 anions, and up to as many empty ones that are spread over fewer than ten atoms. The optical permittivity is from r²SCAN in VASP.", "check_against_measurements": {"summary": "Barriers for holes were compared with 18 photoemission values from three groups, mostly of simple oxides on GaN. A change of insulator within one group's values was 0.63 eV off, against 1.03 eV for predicting no change, but among the metal oxides alone it was hardly better than predicting no change. Barriers for electrons failed the same check (1.6 eV off, no better than no change), and oxynitrides, the interface's own dipole and the other properties are unchecked.", "properties": {"barrier for holes": {"bar": "missed, with an error in a change of 0.63 eV, where 0.5 was allowed and predicting no change gives 1.03", "least_change_taken_as_resolved": "0.65 eV"}}, "failed": {"barrier for electrons": "an error in a change of 1.63 eV, against a bar of 0.50 and 1.60 for predicting no change"}}, "known_limit": "Against 12 measured cases on GaN and SiC, ten of this method's conduction edges were within about 0.8 eV, as often high as low. MgO's was about 3 eV too low, and that of an oxide of Al and Ti 1.5 eV too high. So a change in the barrier for electrons between insulators was no better than predicting none.", "caveats": ["By our own rule, a cell is partly crystallised if its cations' strongest Bragg peak is over half a perfect crystal's. Glassy ones have 0.15 to 0.4 of it, and some lie between.", "The hybrid's gaps of these glasses can miss those of real films by about 2 eV either way. Silica's is 9.9 eV against a measured 8.9 (Afanas'ev and Stesmans, 2000), and MgO's barriers on GaN are 2.3 eV for holes and 0.1 for electrons, against a measured 1.2 and 2.8 (Supardan and colleagues, 2019)."], "quench_ps": 13.8, "partly_crystallised": false, "density_g_cm3": 5.603, "optical_permittivity_zz": 4.064, "gap_ev": {"r2scan": 4.185, "hse06": 5.271, "dielectric_dependent_pbe0": 6.001, "dielectric_dependent_pbe0_with_vibrations": 5.744}, "cations": {"Ta": {"anions_around": 5.4, "median_bond_angstrom": 1.92}, "Zr": {"anions_around": 6.391, "median_bond_angstrom": 2.13}}, "largest_force_left_ev_angstrom": 0.037, "structure_from_learned_potential": {"lattice_angstrom": [[11.469, 0.0, 0.0], [0.0, 11.469, 0.0], [0.0, 0.0, 11.469]], "sites_fractional": [["O", 0.3765, 0.2863, 0.5753], ["Ta", 0.6416, 0.4152, 0.2732], ["Zr", 0.6396, 0.5617, 0.5537], ["O", 0.968, 0.4635, 0.7431], ["Ta", 0.373, 0.6968, 0.4167], ["O", 0.7316, 0.2937, 0.3666], ["O", 0.4356, 0.9938, 0.8433], ["Ta", 0.2901, 0.9324, 0.8001], ["O", 0.35, 0.5938, 0.7125], ["O", 0.1485, 0.0363, 0.4725], ["Zr", 0.1179, 0.8813, 0.5698], ["O", 0.25, 0.2795, 0.3058], ["O", 0.8716, 0.1433, 0.2012], ["O", 0.7492, 0.7001, 0.5613], ["O", 0.1168, 0.5617, 0.2741], ["Zr", 0.1961, 0.6563, 0.7733], ["O", 0.4913, 0.2834, 0.7924], ["O", 0.9299, 0.2389, 0.9989], ["Zr", 0.1113, 0.1475, 0.9309], ["O", 0.4522, 0.1493, 0.0535], ["O", 0.9457, 0.4732, 0.9935], ["Zr", 0.977, 0.2884, 0.1777], ["O", 0.4227, 0.4807, 0.9003], ["O", 0.906, 0.8264, 0.3376], ["O", 0.1304, 0.2283, 0.5934], ["O", 0.5658, 0.5458, 0.7209], ["O", 0.7042, 0.5173, 0.385], ["O", 0.1398, 0.6088, 0.9249], ["O", 0.9307, 0.582, 0.4492], ["O", 0.6951, 0.1379, 0.9758], ["Zr", 0.7378, 0.2941, 0.6445], ["Zr", 0.5172, 0.2435, 0.466], ["Zr", 0.4727, 0.6545, 0.8295], ["O", 0.6607, 0.3074, 0.14], ["O", 0.4833, 0.6672, 0.01], ["O", 0.5713, 0.5212, 0.1551], ["O", 0.7257, 0.7369, 0.0376], ["Zr", 0.9047, 0.6233, 0.634], ["O", 0.8789, 0.4181, 0.2414], ["Zr", 0.4283, 0.4141, 0.699], ["O", 0.8944, 0.276, 0.56], ["O", 0.4081, 0.8544, 0.4179], ["O", 0.5024, 0.383, 0.3445], ["O", 0.7108, 0.7289, 0.2604], ["O", 0.7675, 0.3591, 0.8172], ["Zr", 0.5673, 0.7274, 0.162], ["Ta", 0.0953, 0.3784, 0.6609], ["O", 0.965, 0.0433, 0.896], ["O", 0.9952, 0.2603, 0.356], ["Zr", 0.0829, 0.5554, 0.0816], ["Ta", 0.8559, 0.7761, 0.1928], ["O", 0.785, 0.9338, 0.8835], ["Zr", 0.0061, 0.1449, 0.4877], ["Zr", 0.8456, 0.0631, 0.0399], ["O", 0.0721, 0.4276, 0.5018], ["Zr", 0.2828, 0.1939, 0.1545], ["O", 0.2854, 0.9484, 0.6304], ["O", 0.7898, 0.916, 0.6489], ["Zr", 0.8868, 0.4091, 0.4197], ["O", 0.7952, 0.4711, 0.5935], ["O", 0.237, 0.4112, 0.7211], ["O", 0.667, 0.9514, 0.3984], ["O", 0.9702, 0.7841, 0.5591], ["O", 0.6967, 0.0342, 0.1707], ["Zr", 0.4026, 0.1651, 0.8763], ["Ta", 0.606, 0.1586, 0.1083], ["O", 0.5627, 0.1497, 0.2972], ["O", 0.6076, 0.7667, 0.8099], ["Ta", 0.9154, 0.3654, 0.878], ["O", 0.1972, 0.9908, 0.9196], ["O", 0.8733, 0.0374, 0.4453], ["Zr", 0.1058, 0.6031, 0.444], ["Ta", 0.7492, 0.7766, 0.8817], ["O", 0.3363, 0.7746, 0.8382], ["Ta", 0.4236, 0.5073, 0.0601], ["Zr", 0.7446, 0.1055, 0.3397], ["Zr", 0.7967, 0.8603, 0.4803], ["O", 0.2066, 0.7521, 0.4683], ["O", 0.4292, 0.6646, 0.2691], ["O", 0.2825, 0.5404, 0.4215], ["O", 0.8565, 0.6883, 0.7968], ["Zr", 0.468, 0.986, 0.3209], ["O", 0.491, 0.6445, 0.5111], ["O", 0.3818, 0.3665, 0.1391], ["Zr", 0.2594, 0.4442, 0.2678], ["O", 0.6571, 0.1718, 0.5396], ["O", 0.5792, 0.3827, 0.5794], ["O", 0.2792, 0.5624, 0.1118], ["O", 0.4185, 0.0938, 0.4699], ["Ta", 0.8749, 0.0138, 0.7483], ["O", 0.0927, 0.604, 0.6371], ["O", 0.8881, 0.9066, 0.1029], ["O", 0.0473, 0.2753, 0.8078], ["O", 0.3362, 0.054, 0.2345], ["O", 0.0084, 0.0194, 0.6498], ["O", 0.9637, 0.6713, 0.1358], ["O", 0.1247, 0.3884, 0.1384], ["Zr", 0.28, 0.1245, 0.5749], ["O", 0.1439, 0.8229, 0.7376], ["O", 0.8014, 0.1511, 0.7351], ["O", 0.5117, 0.8821, 0.1851], ["O", 0.2666, 0.2315, 0.9659], ["O", 0.1121, 0.1516, 0.1087], ["O", 0.2736, 0.1266, 0.7566]]}, "structure_after_r2scan": {"lattice_angstrom": [[11.459, 0.174, 0.151], [0.174, 11.661, 0.12], [0.151, 0.12, 11.192]], "sites_fractional": [["O", 0.3805, 0.2874, 0.5728], ["Ta", 0.6569, 0.4202, 0.2658], ["Zr", 0.6413, 0.5653, 0.5516], ["O", 0.9702, 0.4612, 0.7476], ["Ta", 0.3716, 0.6991, 0.41], ["O", 0.7242, 0.2889, 0.3709], ["O", 0.4372, 0.9877, 0.8413], ["Ta", 0.292, 0.9348, 0.795], ["O", 0.3457, 0.5913, 0.7138], ["O", 0.1489, 0.042, 0.4639], ["Zr", 0.1175, 0.888, 0.5649], ["O", 0.2601, 0.274, 0.3211], ["O", 0.8737, 0.1457, 0.2082], ["O", 0.7486, 0.7021, 0.5629], ["O", 0.1091, 0.5598, 0.2762], ["Zr", 0.1927, 0.6647, 0.7727], ["O", 0.496, 0.279, 0.79], ["O", 0.9307, 0.2285, 0.9988], ["Zr", 0.114, 0.1439, 0.9367], ["O", 0.455, 0.1511, 0.0516], ["O", 0.953, 0.4495, 0.0115], ["Zr", 0.9706, 0.2923, 0.1719], ["O", 0.4254, 0.4754, 0.9009], ["O", 0.8926, 0.8133, 0.3383], ["O", 0.1293, 0.2285, 0.5878], ["O", 0.5659, 0.5426, 0.7205], ["O", 0.7133, 0.5147, 0.3882], ["O", 0.1346, 0.6072, 0.9249], ["O", 0.9303, 0.5835, 0.4529], ["O", 0.6987, 0.1423, 0.9766], ["Zr", 0.7323, 0.2944, 0.6504], ["Zr", 0.5241, 0.2496, 0.4625], ["Zr", 0.4708, 0.6548, 0.8234], ["O", 0.66, 0.3116, 0.1333], ["O", 0.4713, 0.6639, 0.0046], ["O", 0.5741, 0.523, 0.149], ["O", 0.7126, 0.7503, 0.0145], ["Zr", 0.9029, 0.6182, 0.6393], ["O", 0.8571, 0.4154, 0.2403], ["Zr", 0.4291, 0.4132, 0.6993], ["O", 0.8921, 0.2796, 0.5623], ["O", 0.4123, 0.8523, 0.4192], ["O", 0.5148, 0.3898, 0.3407], ["O", 0.7025, 0.7165, 0.2464], ["O", 0.7686, 0.3568, 0.825], ["Zr", 0.5637, 0.7324, 0.1445], ["Ta", 0.0996, 0.3741, 0.6609], ["O", 0.9698, 0.0402, 0.8972], ["O", 0.9949, 0.2711, 0.3545], ["Zr", 0.0831, 0.5498, 0.0866], ["Ta", 0.8482, 0.7703, 0.189], ["O", 0.7821, 0.9446, 0.896], ["Zr", 0.0057, 0.1484, 0.4844], ["Zr", 0.8438, 0.0603, 0.046], ["O", 0.0751, 0.4328, 0.5024], ["Zr", 0.2851, 0.1937, 0.161], ["O", 0.2834, 0.9521, 0.6222], ["O", 0.7936, 0.899, 0.6787], ["Zr", 0.8864, 0.4151, 0.4246], ["O", 0.7954, 0.4725, 0.6008], ["O", 0.2399, 0.4052, 0.7183], ["O", 0.6708, 0.9519, 0.4059], ["O", 0.9732, 0.7872, 0.5546], ["O", 0.6999, 0.0385, 0.1742], ["Zr", 0.408, 0.1582, 0.8717], ["Ta", 0.6051, 0.1657, 0.1113], ["O", 0.5645, 0.1519, 0.2955], ["O", 0.5953, 0.7721, 0.7912], ["Ta", 0.9164, 0.3604, 0.8815], ["O", 0.1973, 0.9888, 0.9205], ["O", 0.876, 0.0371, 0.4502], ["Zr", 0.1041, 0.6121, 0.4456], ["Ta", 0.7392, 0.7951, 0.8548], ["O", 0.3339, 0.7763, 0.8293], ["Ta", 0.4252, 0.503, 0.0626], ["Zr", 0.7462, 0.1069, 0.3447], ["Zr", 0.8019, 0.8613, 0.4919], ["O", 0.2058, 0.7571, 0.4619], ["O", 0.4238, 0.6746, 0.2566], ["O", 0.2802, 0.5472, 0.4192], ["O", 0.8521, 0.6891, 0.7975], ["Zr", 0.4783, 0.9829, 0.3253], ["O", 0.4891, 0.6385, 0.5034], ["O", 0.3824, 0.3628, 0.1429], ["Zr", 0.2549, 0.4374, 0.2763], ["O", 0.6561, 0.1728, 0.5499], ["O", 0.5809, 0.3861, 0.578], ["O", 0.2759, 0.5549, 0.117], ["O", 0.4305, 0.0949, 0.4719], ["Ta", 0.8777, 0.0157, 0.7572], ["O", 0.0901, 0.6092, 0.6406], ["O", 0.8874, 0.9033, 0.1067], ["O", 0.049, 0.271, 0.8085], ["O", 0.3434, 0.0551, 0.2402], ["O", 0.0056, 0.021, 0.6453], ["O", 0.9544, 0.6628, 0.1305], ["O", 0.1262, 0.382, 0.1533], ["Zr", 0.284, 0.1273, 0.5645], ["O", 0.1407, 0.8309, 0.7359], ["O", 0.7997, 0.1495, 0.7381], ["O", 0.5191, 0.8871, 0.18], ["O", 0.2672, 0.224, 0.964], ["O", 0.114, 0.1537, 0.1172], ["O", 0.2795, 0.1245, 0.7509]]}, "run_times": ["r²SCAN and HSE06 on the channel's crystal in our DFT code (8 atoms): 8 s on 16 vCPUs (Intel Xeon).", "melt, quench and vibrations of the glass with PET-MAD, 6 runs (104 atoms): 2,234 to 3,612 s each on 4 vCPUs (AMD EPYC).", "r²SCAN relaxation of the glass in our DFT code, 6 runs (104 atoms): 154 to 640 s each on 16 vCPUs (AMD EPYC, Intel Xeon).", "levels of the glass in our DFT code, once with HSE06 and twice with dielectric-dependent PBE0, 6 runs (104 atoms): 223 to 588 s each on 16 vCPUs (AMD EPYC, Intel Xeon).", "melt and quench of the insulator on the channel with PET-MAD, 10 runs (265 atoms): 1,071 to 1,588 s each on 16 vCPUs (AMD EPYC, Intel Xeon).", "r²SCAN relaxation of the stack in our DFT code, 10 runs (361 atoms): 168 to 583 s each on 16 vCPUs (Intel Xeon)."]}